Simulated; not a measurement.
{"property": "adsorption energy", "adsorbate": "C2H4", "adsorbate_name": "ethylene", "adsorbate_formula": "C2H4", "surface": "bare monoclinic ZrO₂(-111)", "series": ["Adsorption of the C2 hydrocarbons on bare monoclinic ZrO₂(-111), changing the order of the C–C bond", "Adsorption of C2H4 on bare oxides, changing the oxide", "Adsorption of C2H4 on monoclinic ZrO₂(-111), changing how the surface is ended"], "definition": "The energy of the slab with one adsorbate, less those of the relaxed clean slab and the free adsorbate, so that a negative one means binding. It has no zero-point, thermal or spin–orbit term.", "method": "Plane-wave PAW DFT, with a dipole correction and Gaussian smearing of 0.01 eV, extrapolated to none. r²SCAN+rVV10 relaxed the slabs at a cutoff of 570 eV with the Γ point. rev-vdW-DF2, RPBE-D3, HSE06-D3 and ωB97M-V are self-consistent single points on those structures, at 510 eV (570 for ωB97M-V). D3 is the dftd3 library's, with zero damping for RPBE and Becke–Johnson damping for HSE06. The free adsorbate is in a box, at Γ. The DFT code's cutoffs are the middle of a smooth edge, and its single points have its search for lower electronic states. The slab's runs have no spin, and that with the adsorbate was tested for a magnetic state.", "slab": "The slab was cut from the bulk crystal, with 3 trilayers, of which the lowest is held. Its back is bare and relaxed. Its cell has 72 O and 36 Zr, and one adsorbate on one side, which is 0.75 per nm².", "search": "The learned potential PET-MAD with D3 proposed poses from 80 starts and 48 further moves. DFT took a few steps in 10 trials, and went on to relax 4. The search was for the whole molecule, and didn't look for its reactions, whose products may lie much lower. Starts were put in contact, so a barrier may lie between the gas and a structure here.", "known_errors": "Against 25 measured energies of small molecules on bare MgO, TiO₂ and ZnO, r²SCAN+rVV10 passed our check. It missed them by 0.12 eV on average (20% of their mean), always binding too strongly, and changes between like cases by 0.08 eV (23%). The other methods' errors in the energies were 9% in rev-vdW-DF2, 17% in RPBE-D3, 24% in HSE06-D3 and 19% in ωB97M-V. In 76 adsorptions of molecules on silicon and, less often, its oxide and nitride, mostly weak ones, the mean differences from our values corrected to CCSD(T) were 8% (0.05 eV) for r²SCAN+rVV10, 10% for rev-vdW-DF2, 12% for ωB97M-V, 15% for RPBE-D3 and 17% for HSE06-D3. In 70 random cases, two searches that were at least as thorough as this one differed by over 0.05 eV in five (by up to 1.2 eV, or about 50%), and in a sixth only one of them found a minimum with the molecule whole. So a lower structure is missed in a few per cent or more. In 25 cases, 1.3 to 2 times the area moved the energy by 0.02 eV on average (1%), and 0.19 at most. In 27 cases on nine crystalline faces, a slab half as thick again moved it by 0.01 eV on average (1%) and 0.08 at most, but on rutile TiO₂(110) the thickness moved it by up to 0.3 eV (12%).", "adsorption_energy_eV": {"r²SCAN+rVV10": -0.62, "rev-vdW-DF2": -0.51, "RPBE-D3": -0.51, "HSE06-D3": -0.66, "ωB97M-V": -0.65}, "agreement": "The 5 functionals agree on the sign. They span 0.15 eV, or 24% of r²SCAN+rVV10's value.", "log10_of_the_desorption_rate_per_s": {"about": "Only an estimate, which takes the binding energy for the barrier. Its prefactor of 1e15 per second is assumed, and could be off by two or three powers of ten. Each 0.1 eV of error in the energy is about another, and r²SCAN+rVV10 mostly binds too strongly, so the true rate is probably higher, and may lie outside the range. A reaction may come first.", "150 °C": {"r²SCAN+rVV10": 8, "range_over_the_functionals": [7, 9]}, "300 °C": {"r²SCAN+rVV10": 10, "range_over_the_functionals": [9, 11]}}, "in_r²SCAN+rVV10": {"geometry": {"about": "A bond here is a distance within 0.4 Å of the sum of two covalent radii, or 0.3 Å with H, and a partial one within about 0.7 Å.", "binding": "Its C is near enough to the surface's Zr for a long or partial bond.", "bonds_to_the_surface": {"adsorbate C (which had bonds to 1 C and 2 H) to surface Zr (which had bonds to 6 O)": {"ang": [2.94], "bond_index_ICOBI": [0.1]}}, "height_of_its_lowest_C_over_the_outermost_O_ang": 1.65, "its_most_changed_bonds_free_and_adsorbed_ang": {"C–C": [[1.325, 1.333]], "C–H": [[1.083, 1.086], [1.084, 1.086], [1.084, 1.085], [1.083, 1.082]]}, "angles_free_and_adsorbed_deg": {"at its bonded C": [[116.7, 121.6, 121.7], [116.5, 121.4, 122.1]]}, "largest_move_in_the_slab_but_for_H_ang": {"Zr": 0.07}, "shortest_distance_to_its_periodic_images_ang": 9.08}, "parts_of_the_energy_eV": {"straining_the_slab": 0.06, "straining_the_adsorbate": 0.01, "joining_the_two_in_those_shapes": -0.69}, "rVV10's_term_within_the_whole_eV": -0.21, "bader_charges_e": {"net_on_the_adsorbate's_atoms": 0.03, "at_its_closest_bonds_before_and_after": {"adsorbate C (which had bonds to 1 C and 2 H)": [-0.03, -0.09], "surface Zr (which had bonds to 6 O)": [2.65, 2.65]}}, "dipole_of_the_free_adsorbate_debye": 0.0, "shift_of_the_vacuum_level_on_adsorption_eV": -0.23, "vibrations": {"about": "Harmonic and unscaled. The slab is fixed. Modes against the surface are rough, and those under 100 cm⁻¹ aren't listed.", "free_per_cm": [3224, 3194, 3133, 3119, 1683, 1470, 1380, 1245, 1078, 973, 967, 831], "adsorbed_per_cm": [3222, 3188, 3126, 3099, 1655, 1466, 1370, 1238, 1092, 1028, 998, 825, 323, 197, 152, 108], "change_of_zero_point_energy_on_adsorption_eV": 0.06}, "other_relaxed_structures": [{"binding": "Its C is near enough to the surface's Zr for a long or partial bond.", "closest_bonds": ["adsorbate C (which had bonds to 1 C and 2 H) to surface Zr (which had bonds to 6 O), 2.95 Å"], "energy_from_the_same_zero_eV": -0.57}], "structure": {"about": "In Å, from the slab's nearest atom, with z along the outward normal.", "cell_ang": [[11.97, 0.0, 0.0], [-4.981, 11.115, 0.0], [0.0, 0.0, 30.0]], "adsorbate": ["C -2.37 -3.09 1.85", "C -1.12 -2.67 1.65", "H -3.22 -2.42 1.72", "H -2.59 -4.10 2.16", "H -0.28 -3.34 1.81", "H -0.88 -1.65 1.35"], "nearest_atoms_of_the_slab": ["O 0.00 0.00 0.00", "O -2.75 -0.94 -0.52", "O -3.35 -4.65 -0.46", "O -0.11 -2.48 -1.19", "Zr -2.14 -3.07 -1.08", "O -0.88 -4.83 -0.92", "Zr -1.52 0.91 -0.91", "Zr 1.11 -0.81 -1.44", "Zr 1.04 -4.29 -1.44", "O -6.31 -3.70 0.00", "O -4.17 -2.60 -1.91"]}}, "orbital_levels_from_the_vacuum_eV": {"about": "A thin slab's edges differ from a thick crystal's, and may be those of either face. An empty level within 1.2 eV of the vacuum is left out.", "r²SCAN+rVV10": {"clean_slab_over_the_whole_zone": {"highest_filled": -6.85, "lowest_empty": -2.74}, "free_adsorbate": {"highest_filled": -6.95}, "with_the_adsorbate_on_the_mesh": {"highest_filled": -6.65, "lowest_empty": -2.5, "shares_of_those_on_the_adsorbate": [0.0, 0.02]}}, "HSE06": {"clean_slab_over_the_whole_zone": {"highest_filled": -7.54, "lowest_empty": -2.34}, "free_adsorbate": {"highest_filled": -7.51}, "with_the_adsorbate_on_the_mesh": {"highest_filled": -7.34, "lowest_empty": -2.09, "shares_of_those_on_the_adsorbate": [0.0, 0.02]}}}, "runs_below": "They are those on the slab with its adsorbate, and any that ran out of memory. The references' had like inputs, and are left out with their warnings. The first steps were stopped after six on purpose, which the DFT code can call a failure.", "run_times": ["search for poses with the learned potential PET-MAD-S 1.6.0 and D3 (114 atoms): 931 s on 16 vCPUs (AMD EPYC).", "r²SCAN+rVV10 first steps from several poses in the DFT code, 3 runs (114 atoms): 190 to 1,217 s each on 8 vCPUs (AMD EPYC, Intel Xeon).", "r²SCAN+rVV10 relaxation, 4 runs (114 atoms): 246 to 354 s each on 8 vCPUs (AMD EPYC, Intel Xeon).", "r²SCAN+rVV10 forces at displaced structures, for vibrations, in the DFT code (114 atoms): 1,445 s on 8 vCPUs (AMD EPYC).", "r²SCAN+rVV10 single point, 2 runs (114 atoms): 399 to 537 s each on 8 vCPUs (AMD EPYC).", "rev-vdW-DF2 and RPBE single points (114 atoms): 68 s on 8 vCPUs (AMD EPYC).", "HSE06 single point (114 atoms): 15 s on one H200.", "ωB97M-V single point (114 atoms): 32 s on one H200."]}